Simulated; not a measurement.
{"formula": "HgIn2Te4", "space_group": "I-42m", "property": "the electronic and static permittivities, Born charges and optical vibrations at Γ", "method": {"name": "the dielectric response, starting from the crystal as relaxed in PBEsol", "program": "our DFT code", "run_in": "PBEsol", "as_run": ["Our DFT code calculated the response to a field and the vibrations at Γ by perturbation theory in PBEsol, for the relaxed crystal."], "by_quantity": ["birefringence: PBEsol, of the electrons alone, at long wavelengths; in size", "refractive index: PBEsol, of the electrons alone, at long wavelengths"], "in_general": "Perturbation theory gives the electronic permittivity and, except in most magnets, the Born charges. Where it can't take the ground state's functional, another stands in. Harmonic vibrations give the ions' part. Against measurements, r²SCAN's electronic permittivity was typically 5% off (HSE06's 2%), at worst 31% high or 66% low, and the top frequency 3%. Across 120 crystals, r²SCAN's static permittivity was typically 4% off below 20, and 21% above. Our DFT code gives the electrons' response and force constants. A repeat uses VASP. Our own scripts take slopes where runs give only forces or Berry phases, impose symmetry and sum rules, find the modes, and apply Gonze and Lee's formulas.", "caveats": ["In our tests r²SCAN's ε∞ was 7% above measurement in GaAs, but 29% in Cu₂O, whose band edge has d states.", "Two orderings of Hg and In have been reported. This is the one in I-42m, and the one in I-4 is calculated apart."]}, "notes": ["Our DFT code calculated the response to a field and the vibrations at Γ by perturbation theory in PBEsol, for the relaxed crystal."], "caution": "Some of these results are doubtful; see the notes after them.", "structure": {"cell": {"a": 6.179, "c": 12.544}, "sites": [["Hg", "2a", 0, 0, 0], ["In", "4d", 0, 0.5, 0.25], ["Te", "8i", 0.2828, 0.2828, 0.1107]], "relaxed_in": "PBEsol", "starting_structure": "a guess, made by ordering Hg and In as in a defect stannite, in the cell of an entry of the Crystallography Open Database"}, "values": {"electronic_permittivity": 12.63, "static_permittivity": 16.9, "refractive_index": 3.554, "birefringence": 0.09, "lowest_optical_vibration_at_Γ_in_cm⁻¹": 38, "highest_vibration_at_Γ_without_the_longitudinal_shift_in_cm⁻¹": 174, "highest_vibration_at_Γ_with_the_longitudinal_shift_in_cm⁻¹": 186}, "notes_on_the_results": {"notes": ["Electronic permittivity ε∞, with the ions held: 12.84 in the plane of a and b and 12.20 along c, with a mean of 12.63. Well below the gap and above the vibrations, the mean gives a refractive index of 3.554, and the birefringence is 0.090, with the lower index for a field along c. In PBEsol, whose gaps are usually too narrow, the least direct gap is only 0.40 eV, so the index and the figures that follow from it may be too large. In our tests r²SCAN's ε∞ was 7% above measurement in GaAs, but 29% in Cu₂O, whose band edge has d states.", "Born charges in e, as means over directions: Hg +2.61, In +2.85, Te −2.08 (principal values −2.75, −2.37 and −1.11).", "Static permittivity, with the ions free and the cell held: 16.5 in the plane of a and b and 17.6 along c, with a mean of 16.9. Of the 4.26 that the ions add to the mean, 1.35 comes from the vibration at 152 cm⁻¹ (kinetic energy 50% In and 50% Te), 1.04 from that at 118 cm⁻¹ (57% Te and 37% Hg) and 1.03 from that at 48 cm⁻¹ (64% Hg and 32% Te). The polar vibrations' mean frequency, weighted by what each adds and taken over inverse squares, is 82 cm⁻¹.", "Optical vibrations at Γ, without the longitudinal shift, in cm⁻¹: 38* (×2), 48*, 54, 60* (×2), 95, 115*, 118* (×2), 123, 123, 152* (×2), 153* (×2), 169, 174*. Those marked * are infrared-active. The lowest one's kinetic energy is 38% Te, 37% Hg and 25% In, and the highest one's 72% In and 27% Te. With the field that a long polar wave brings, the highest frequency in any direction is 186 cm⁻¹."], "on_the_method": {"caveats": ["In PBEsol, whose gaps are usually too narrow, the least direct gap is only 0.40 eV, so the index and the figures that follow from it may be too large."]}}, "run_times": {"this_calculation": ["Our DFT code, PBEsol DFPT Γ-point phonons, permittivity and Born charges with their ground state (7 atoms, 144 k-points, 12×12×12 non-uniform k-mesh for the field's response in a reduced basis): 4.2 min on 16 vCPUs (AMD EPYC)."]}}